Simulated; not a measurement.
{"formula": "Ca4Pd2Al3", "space_group": "C2/m", "property": "plasma frequency and Fermi velocity", "method": {"name": "r²SCAN", "program": "The DFT code and BoltzTraP2 26.3.1", "known_error": "In our tests on 28 metals, its plasma frequencies missed the measured ones by 13% in the median and were mostly too high, most of all in the magnets Fe and FeSn, at 1.7 and 2.6 times the measured."}, "notes": ["BoltzTraP2 interpolated the bands from 2018 irreducible k-points. The sums over the Fermi surface are at 300 K, without spin–orbit coupling. The plasma frequency is Drude's, unscreened. All electrons are taken to have one mean free path λ, which isn't calculated. Correlations that make electrons heavier are left out."], "caution": "Some of these results are doubtful; see the notes after them.", "values": {"plasma_frequency_eV": 3.62, "rms_fermi_velocity_1e5_m_per_s": 4.83, "resistivity_times_mean_free_path_1e-16_ohm_m2": 20.3, "lowest_plasma_frequency_eV": 2.93, "highest_plasma_frequency_eV": 4.31, "resistivity_times_mean_free_path_along_best_axis_1e-16_ohm_m2": 15.5, "resistivity_times_mean_free_path_along_worst_axis_1e-16_ohm_m2": 29.6}, "structure": {"cell": {"a": 15.77, "b": 4.058, "c": 7.289, "beta": 108.85}, "sites": [["Ca", "4i", 0.2308, 0, 0.1839], ["Ca", "4i", 0.418, 0, 0.6212], ["Pd", "4i", 0.4103, 0, 0.0584], ["Al", "2a", 0, 0, 0], ["Al", "4i", 0.0925, 0, 0.7282]], "relaxed_in": "r²SCAN", "starting_structure": "a calculated one from the Alexandria database"}, "ground_state": {"method": "r²SCAN", "program": "dft", "energy_above_hull_meV_per_atom": 59, "magnetic_order": "none"}, "notes_on_the_results": {"notes": ["The plasma frequency is 4.31 eV along b, 3.48 at 13° from c and 2.93 at 13° from the normal to the bc plane, with a root mean square of 3.62.", "The resistivity times λ is 15.5 × 10⁻¹⁶ Ω m² along b, 20.0 at 15° from c and 29.6 at 15° from the normal to the bc plane, with a harmonic mean of 20.3.", "A check of the slopes at some points suggests that the interpolation makes the plasma frequency about 5% too low."]}, "run_times": {"this_property": ["r²SCAN single point with band energies, 8 runs (9 atoms, 225 k-points): from 9 s (bands at 112 k-points) to 52 s (bands at 1,009 k-points) on 16 vCPUs (AMD EPYC), summing to 3.2 min.", "BoltzTraP2, band interpolation and Boltzmann transport, 4 runs (9 atoms, 6 bands): from 4 s (112 irreducible k-points) to 18 s (2,018 irreducible k-points) on 4 vCPUs (AMD EPYC), summing to 32 s.", "Together these used 53 vCPU-minutes."]}}